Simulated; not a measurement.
{"formula": "CsLiThF6", "space_group": "P312", "property": "refractive index and optical absorption", "method": {"name": "r²SCAN by independent particles, moved to HSE06's gap, without excitons, local fields, phonons or spin–orbit coupling", "program": "dft", "known_error": "In our tests on 54 crystals with direct gaps over 1.2 eV, it missed the refractive index measured below the gap by 3% on average, while Abbe numbers were about a quarter too high, and absorption near the edge was often only half the measured."}, "notes": ["The onsets rest on HSE06's gap, which is too narrow in such halides, and leave out excitons, which lower a real edge and so take back part of that error. In our tests on five, that gap lay from 1.5 eV under the measured edge of absorption to 0.3 above it.", "The remaining notes are on the crystal's structure and ground state.", "The gap of a halide in r²SCAN is typically 25 to 35% too narrow, by our tests.", "With spin–orbit coupling a gap in r²SCAN is usually too narrow, so it needn't be nearer the real one than the gap without."], "caution": "Some of these results are doubtful; see the notes after them.", "structure": {"cell": {"a": 5.734, "c": 6.58}, "sites": [["Cs", "1a", 0, 0, 0], ["Li", "1d", "1/3", "2/3", 0.5], ["Th", "1f", "2/3", "1/3", 0.5], ["F", "6l", 0.0207, 0.3891, 0.6807]], "relaxed_in": "r²SCAN", "starting_structure": "a calculated one from the Alexandria database"}, "values": {"refractive_index_at_long_wavelengths": 1.42, "electronic_permittivity": 2.03, "refractive_index_at_589_nm": 1.43, "refractive_index_at_589_nm_by_polarisation": {"across c": 1.44, "along c": 1.42}, "birefringence_at_long_wavelengths": 0.013, "birefringence_at_589_nm": 0.013, "abbe_number": 84, "onset_of_direct_absorption_at_1_per_μm_eV": 8.84, "onset_above_band_gap_eV": 0.59, "onset_of_direct_absorption_at_10_per_μm_eV": 9.49, "direct_absorption_at_589_nm_per_μm": 0, "efficiency_of_an_ideal_solar_cell_0.5_μm_thick_by_direct_absorption_percent": 0.0}, "ground_state": {"method": "r²SCAN", "program": "dft", "energy_above_hull_meV_per_atom": 140, "magnetic_order": "none"}, "notes_on_the_results": {"notes": ["Every transition is moved up by 1.22 eV, which makes the least direct gap 8.40 eV, as in HSE06. The band gap in HSE06 is 8.24 eV, and without phonons nothing is absorbed between the two.", "The transition across r²SCAN's least direct gap, at Γ, is weak: its Kane energy 2|p|²/m is 0.04 eV, as a mean over polarisations (0.00 across c and 0.13 along c). The first transition at that point whose mean Kane energy is 1 eV or more lies 0.81 eV higher.", "Direct absorption that is under 1 per μm, but can still matter in a thick piece, begins at the least direct gap of 8.40 eV.", "Some polarisation reaches 1 per μm at 8.81 eV, and at 9.02 eV all of them do, a spread of 0.21 eV. By axis, it is first reached at 8.81 eV across c and 9.02 eV along c. In between, the strongest absorption falls back to 1.4 per μm, at 8.90 eV.", "Up to 15 eV, the mean ε₂, smoothed by 0.1 eV, has peaks of 1.4 at 9.8 eV, 2.5 at 11.6 eV, 1.7 at 13.8 eV and 1.9 at 14.8 eV.", "Spin–orbit coupling, which is left out, narrows the least direct gap by 0.18 eV, and may move the onsets by as much."]}, "run_times": {"this_property": ["HSE06 single point with band energies (9 atoms, 48 k-points, bands at 3 k-points): 25 s on 16 vCPUs (Intel Xeon).", "r²SCAN single point with independent-particle optics (9 atoms, 5×5×5 k-mesh, 87 bands, k·p interpolation between the k-points): 55 s on 4 vCPUs (Intel Xeon).", "r²SCAN single point with independent-particle optics (9 atoms, 5×5×5 k-mesh, 1 k-point for the optics, 38 empty bands): 12 s on 4 vCPUs (Intel Xeon).", "Together these used 11 vCPU-minutes."]}}